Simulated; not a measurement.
{"formula": "Hf2AuP", "space_group": "R-3m", "property": "Bader charges", "method": {"name": "r²SCAN, with Bader's analysis of the density", "program": "our DFT code", "known_error": "In our tests on over 100 crystals, our DFT code's and VASP's mean charges of an element differed by 0.01 e in the median, and by about 0.3 e at most, in perchlorates, where our DFT code's match a calculation with all the electrons."}, "notes": ["A Bader charge is not an oxidation state: in a salt it's usually smaller, and in an alloy it also counts how the atoms share the space.", "Our own script averages the atoms' charges, and gives any maximum of the density on a bond between two like atoms of a non-metal or metalloid to those atoms.", "Electrons between the atoms, as in an electride, count as an atom's unless the density has a maximum there.", "The values leave out spin–orbit coupling."], "values": {"mean_charges_e": {"Hf": 1.74, "Au": -1.57, "P": -1.9}, "mean_basin_volumes_Å3": {"Hf": 13.9, "Au": 27.7, "P": 21.8}}, "structure": {"cell": {"a": 3.578, "c": 20.922}, "sites": [["Hf", "6c", 0, 0, 0.2381], ["Au", "3a", 0, 0, 0], ["P", "3b", 0, 0, 0.5]], "relaxed_in": "r²SCAN", "starting_structure": "a calculated one from the Alexandria database"}, "ground_state": {"method": "r²SCAN", "program": "our DFT code", "energy_above_hull_meV_per_atom": 106, "magnetic_order": "none"}, "run_times": {"this_property": ["Our DFT code, r²SCAN single point with Bader charges (4 atoms, 3,200 k-points): 38 s on 4 vCPUs (Intel Xeon)."]}}